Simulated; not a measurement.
{"formula": "Bi2CuFeO6", "space_group": "R3", "property": "band gap", "method": {"name": "HSE06, without phonons or spin–orbit coupling, but for the values that name the coupling", "program": "dft", "known_error": "In our tests on 44 magnetic insulators of 3d metals, HSE06 missed the measured gap, mostly an edge of absorption, by 0.7 eV on average, and was usually too wide."}, "notes": ["The least direct gap is taken within one spin.", "HSE06's band edges were sought on its k-mesh, at points where the ground state's bands lie at or near their edges, and where its own levels pointed to a narrower gap. So a place that symmetry doesn't fix is usually taken from those bands, and is only rough.", "HSE06 can hold up moments and open a false gap in a compound that is really a metal, as many with one d electron or a mixed valence are.", "That is with the moments along c, and is only an estimate, since a magnet's band edges may be other states in the two methods.", "Coordinates of k are in the reciprocal axes of the conventional cell.", "The remaining notes are on the crystal's structure and ground state.", "r²SCAN binds monovalent Cu in oxides too weakly against divalent Cu and the metal, by about 0.1 eV for each Cu atom in our test against measurement. So it makes Cu₂O unstable against CuO and Cu, though the real one is stable.", "r²SCAN+U can choose the wrong magnetic order, or give one to a crystal that really has none."], "structure": {"cell": {"a": 5.531, "c": 13.688}, "sites": [["Bi", "3a", 0, 0, 0], ["Bi", "3a", 0, 0, 0.4978], ["Cu", "3a", 0, 0, 0.7181], ["Fe", "3a", 0, 0, 0.222], ["O", "9b", 0.1104, 0.3519, 0.7897], ["O", "9b", 0.1132, 0.7639, 0.29]], "relaxed_in": "r²SCAN+U (U = 2.5 eV on Fe)", "starting_structure": "a calculated one, made by putting other elements into a structure from the Materials Project or the Crystallography Open Database and relaxing it with the learned potential PET-OMat"}, "values": {"band_gap_eV": 1.31, "gap_type": "indirect", "valence_top_at": "near k = (0.22, 0.11, 0.78)", "conduction_bottom_at": "zone-boundary point k = (0, 0.5, 1)", "least_direct_gap_eV": 1.68, "least_direct_gap_at": "zone-boundary point k = (0, 0.5, 1)", "band_gap_with_spin_orbit_eV": 1.29, "sizes_of_the_largest_moments_within_atomic_spheres_μB": {"Fe": 3.87, "Cu": 1.02}}, "ground_state": {"method": "r²SCAN+U", "program": "dft", "energy_above_hull_meV_per_atom": 40, "band_gap_eV": 0.53, "band_gap_with_spin_orbit_eV": 0.5, "magnetic_order": "ferrimagnetic"}, "notes_on_the_results": {"notes": ["Both edges belong to the majority spin.", "The gap with spin–orbit coupling is HSE06's, less the 0.02 eV that the coupling takes from the gap in r²SCAN+U on this structure.", "The coupling changes the ground state's gap by at most a third, and on average narrows its direct gaps by under a third of the least one, so the bands are taken not to be inverted by it."]}, "run_times": {"this_property": ["HSE06 single point with band energies (10 atoms, 4×4×4 k-mesh, bands at 2 k-points, spin-polarised): 47 s on 16 vCPUs (AMD EPYC)."]}}